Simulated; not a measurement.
{"material": "ZrO2 with uncompensated vacancies on 3.12% of the O sites, as a (111) film at 0% biaxial strain", "series": ["ZrO2 with n uncompensated anion vacancies, in a cell of 32 formula units, as a (111) film at 0% strain: the number n changes", "Fluorite oxides with 2 uncompensated anion vacancies, in a cell of 32 formula units, as a (111) film at 0% strain: the host changes", "ZrO2 with 2 uncompensated anion vacancies, in a cell of 32 formula units, as a (111) film: the strain changes"], "method": "Plane-wave PAW DFT in our DFT code, with static nuclei, in a neutral periodic cell of 32 formula units, Zr32O62. Structures were searched with the learned potential PET-MAD, which also proposed the steps, and relaxed on r²SCAN+rVV10's forces at the k-point (¼, ¼, ¼). Values in r²SCAN, PBEsol and LDA are each relaxed again in that functional, on its own lattice, and HSE06's are single points on the r²SCAN+rVV10 structures. Energies, gaps and charges are taken on four k-points that include Γ, after a search for lower electronic states, which also tries spin in the main method, and in the others if the gap is narrow. A gap is between the last filled and the first empty level there, a defect's included. The smooth cutoff is centred at 570 eV, or 510 eV in HSE06. The film is a bulk cell with no surfaces, whose plane is held at this strain from the same composition's stress-free polar phase (positive is tensile). It can stretch and shear out of that plane. The polar phase's long axis is a, its polar and spacer layers alternate along b, and its polar axis is c. Space groups are those of the pure oxides. The starting state was tested for a plateau by relaxing its atoms further, towards 0.001 eV/Å, and then its cell if they moved, and any fall of over 0.5 meV per formula unit was kept. The reversed states and any minimum on a route weren't tested so. Coordinations are Hoppe's effective ones, with their weighted bond lengths. The dopants' and vacancies' sites aren't searched again in the reversed state, so it can differ in energy. Uniform reversal is a climbing elastic band on which the rows of anions along c are held in step, as is the ions' net shift along a and b. The atoms are otherwise free. A barrier is its top over the starting state. That top wasn't tested for a second unstable direction, so a lower way may lie beside it. The polarisation is half the charge that a reversal moves along c, by Berry phases. Those phases, and the images' and the reversed state's energies, are at (¼, ¼, ¼). The steepest slope is the field along c at which the band's own path would run downhill throughout. Nothing is relaxed in a field, so it only estimates the intrinsic coercive field. Real films switch by nuclei and moving walls, at lower fields. The free path holds no atoms, and its barrier depends on the cell's size. It was searched with PET-MAD, on which its way between the saddles rests. The other methods have only the saddle that is highest in the main one. PET-MAD would relax an uncompensated vacancy as a charged one, so it searched with those filled, and DFT refined the summits with them empty. So a path that begins at such a vacancy wasn't looked for.", "known_errors": ["The checks against measurements give mean differences, for r²SCAN+rVV10 unless another method is named. Our marks were set beforehand. A value's is in brackets, and changes between compositions or stresses have to be within 50% of their size, with 80% going the right way.", "The polarisation by the tetragonal route, against spontaneous ones inferred from Y-doped HfO2 films: 12% off on 3 values (mark 20%). This met our marks.", "That polarisation, against √3 times the remanent one of (111) HfO2 films with Ce, Y or Zr: 2.1 times as large on 5 values (mark 20%); the changes are 46% off; 2 of 2 go the right way. This missed our marks. A remanent value counts only the part of a film that is polar and switches.", "The steepest slope of a uniform reversal's energy against its polarisation, on the route where it's least, against the coercive fields along c of (111) HfO2 films with Ce, Y or Zr: 7.7 times as large on 5 values (mark 50%). This missed our marks. Films switch by nuclei and moving walls.", "Barriers have no measured values. Other dopants weren't checked, nor the effects of vacancies or strain.", "VASP's r²SCAN+rVV10 differs by 4% on 22 barriers (of 74 meV per formula unit on average).", "In undoped crystals, on 24 barriers (of 106 meV per formula unit on average), the differences from the RPA are 5% for r²SCAN+rVV10, 7% for r²SCAN, 5% for PBEsol, 9% for LDA and 12% for HSE06.", "The free path is searched twice, the second time harder, and the lower sound one is kept. ", "Our DFT code warns that the Berry phases' mesh is coarse, but 2×2×4 k-points changed 15 polarisations by 0.3% at most.", "Another quasi-random arrangement of the dopants changed 48 uniform barriers by 11% on average, and 37 meV per formula unit at most."], "doubts": ["Some of these results are doubtful; see the notes after them."], "starting_state": {"r²SCAN+rVV10": {"a_b_c_A": [5.266, 5.062, 5.064], "volume_per_cation_site_A3": 33.75, "by_element": {"Zr": {"coordination": 6.5, "bond_A": 2.143, "bader_charge_e": 2.61}, "O": {"coordination": 3.4, "bond_A": 2.142, "bader_charge_e": -1.35}}, "mean_anion_shifts_from_fluorite_A": {"tetragonal_along_a": 0.368, "polar_along_c": 0.307, "antipolar_along_c": 0.301}, "mean_stress_in_the_plane_GPa": -0.2}, "gap_eV": {"r²SCAN+rVV10": 1.6, "HSE06": 2.22}}, "uniform_reversal": {"by the tetragonal structure": {"motion": "The threefold oxygens go back through their fluorite sites, and the same layers end polar.", "barrier_meV_per_formula_unit": {"r²SCAN+rVV10": 44.8, "r²SCAN": 42.7, "PBEsol": 45.5, "LDA": 43.7, "HSE06": 41.8}, "polarisation_uC_per_cm2": {"r²SCAN+rVV10": 55.8, "r²SCAN": 53.7, "PBEsol": 56.9, "LDA": 58.9}, "steepest_slope_as_a_field_there_and_back_MV_per_cm": {"r²SCAN+rVV10": [11.4, 11.4], "r²SCAN": [10.8, 10.9], "PBEsol": [11.4, 11.4], "LDA": [11.8, 11.6]}, "reversed_state's_energy_meV_per_formula_unit": {"r²SCAN+rVV10": 0.1, "r²SCAN": 0.1, "PBEsol": 0.2, "LDA": 0.3}, "r²SCAN+rVV10": {"tetragonal_minimum": "yes", "polarisation_normal_to_the_film_uC_per_cm2": 32.6, "anions'_mean_travel_against_the_cations_A": 0.614, "effective_charge_of_an_anion_over_that_travel_e": -1.98, "images": {"charge_switched_uC_per_cm2": [0.0, 5.7, 10.8, 16.5, 22.4, 29.3, 35.6, 44.1, 55.7, 69.9, 81.9, 90.6, 98.3, 105.5, 111.6], "energy_meV_per_formula_unit": [0.0, 4.7, 14.8, 28.3, 39.5, 44.2, 41.3, 32.0, 24.7, 35.6, 44.8, 37.6, 20.9, 5.3, 0.1], "largest_force_left_eV_per_A": 0.08}}, "top": {"r²SCAN+rVV10": {"a_b_c_A": [5.242, 5.081, 5.083], "angles_deg": [89.6, 90.1, 90.1], "volume_per_cation_site_A3": 33.84, "by_element": {"Zr": {"coordination": 6.1, "bond_A": 2.134, "bader_charge_e": 2.62}, "O": {"coordination": 3.2, "bond_A": 2.133, "bader_charge_e": -1.35}}, "mean_anion_shifts_from_fluorite_A": {"tetragonal_along_a": 0.309, "polar_along_c": -0.134, "antipolar_along_c": -0.102}, "mean_stress_in_the_plane_GPa": -0.7}, "gap_eV": {"r²SCAN+rVV10": 1.36, "HSE06": 1.99}}}, "with the layers changing roles": {"motion": "The spacer layers turn polar as the polar ones turn into spacers. Halfway is the Pbcn structure, or the tetragonal one where the antipolar shift vanishes.", "barrier_meV_per_formula_unit": {"r²SCAN+rVV10": 44.2, "r²SCAN": 42.4, "PBEsol": 45.0, "HSE06": 41.6}, "polarisation_uC_per_cm2": {"r²SCAN+rVV10": 55.1, "r²SCAN": 52.9, "PBEsol": 56.1, "LDA": 58.2}, "steepest_slope_as_a_field_there_and_back_MV_per_cm": {"r²SCAN+rVV10": [11.3, 7.6], "r²SCAN": [10.9, 7.2], "PBEsol": [11.4, 8.0]}, "reversed_state's_energy_meV_per_formula_unit": {"r²SCAN+rVV10": 14.1, "r²SCAN": 14.1, "PBEsol": 13.0, "LDA": 11.5}, "no_field": "In LDA the band takes another way, or is too irregular for one.", "antipolar_shift_near_halfway_A": {"r²SCAN+rVV10": 0.0, "r²SCAN": 0.01, "PBEsol": -0.01, "LDA": 0.0}, "r²SCAN+rVV10": {"polarisation_normal_to_the_film_uC_per_cm2": 32.2, "anions'_mean_travel_against_the_cations_A": 0.587, "effective_charge_of_an_anion_over_that_travel_e": -2.04, "images": {"charge_switched_uC_per_cm2": [0.0, 6.1, 12.3, 18.6, 25.5, 29.9, 38.1, 44.5, 49.9, 54.8, 59.8, 67.1, 74.9, 82.3, 90.0, 97.4, 103.7, 110.2], "energy_meV_per_formula_unit": [0.0, 5.4, 18.1, 32.7, 42.7, 44.5, 39.4, 32.1, 27.3, 25.8, 26.5, 31.6, 39.4, 42.9, 38.5, 28.1, 18.5, 14.1], "largest_force_left_eV_per_A": 0.08}}, "top": {"r²SCAN+rVV10": {"a_b_c_A": [5.238, 5.082, 5.084], "angles_deg": [89.6, 90.1, 90.1], "volume_per_cation_site_A3": 33.83, "by_element": {"Zr": {"coordination": 6.1, "bond_A": 2.135, "bader_charge_e": 2.62}, "O": {"coordination": 3.2, "bond_A": 2.134, "bader_charge_e": -1.35}}, "mean_anion_shifts_from_fluorite_A": {"tetragonal_along_a": 0.307, "polar_along_c": 0.134, "antipolar_along_c": 0.1}, "mean_stress_in_the_plane_GPa": -0.6}, "gap_eV": {"r²SCAN+rVV10": 1.35, "HSE06": 1.98}}}, "across the cation planes": {"motion": "The threefold oxygens go on through a plane of cations, by the Pbcm structure. That moves charge the opposite way to the other two routes.", "barrier_meV_per_formula_unit": {"r²SCAN+rVV10": 117.3, "r²SCAN": 131.5, "PBEsol": 120.2, "LDA": 114.4, "HSE06": 152.6}, "polarisation_uC_per_cm2": {"r²SCAN+rVV10": 64.4, "r²SCAN": 65.9, "PBEsol": 64.1, "LDA": 63.6}, "steepest_slope_as_a_field_there_and_back_MV_per_cm": {"r²SCAN+rVV10": [12.8, 12.7], "r²SCAN": [13.9, 13.8], "PBEsol": [13.7, 13.5], "LDA": [13.4, 13.3]}, "reversed_state's_energy_meV_per_formula_unit": {"r²SCAN+rVV10": 2.0, "r²SCAN": 2.0, "PBEsol": 2.4, "LDA": 2.5}, "r²SCAN+rVV10": {"polarisation_normal_to_the_film_uC_per_cm2": 37.7, "anions'_mean_travel_against_the_cations_A": 0.693, "effective_charge_of_an_anion_over_that_travel_e": -2.02, "images": {"charge_switched_uC_per_cm2": [0.0, 7.5, 17.7, 31.1, 47.1, 64.7, 81.6, 97.2, 110.6, 121.1, 128.9], "energy_meV_per_formula_unit": [0.0, 6.9, 29.9, 66.1, 101.8, 117.1, 102.9, 68.8, 33.0, 9.4, 2.0], "largest_force_left_eV_per_A": 0.07}}, "top": {"r²SCAN+rVV10": {"a_b_c_A": [5.308, 5.024, 4.958], "angles_deg": [91.7, 90.7, 90.0], "volume_per_cation_site_A3": 33.04, "by_element": {"Zr": {"coordination": 5.9, "bond_A": 2.131, "bader_charge_e": 2.6}, "O": {"coordination": 3.1, "bond_A": 2.118, "bader_charge_e": -1.34}}, "mean_anion_shifts_from_fluorite_A": {"tetragonal_along_a": 0.386, "polar_along_c": 0.642, "antipolar_along_c": 0.642}, "mean_stress_in_the_plane_GPa": 2.3}, "gap_eV": {"r²SCAN+rVV10": 1.91, "HSE06": 2.52}}}}, "easiest_uniform_route": {"r²SCAN+rVV10": "with the layers changing roles or by the tetragonal structure (within 2 meV)", "r²SCAN": "with the layers changing roles or by the tetragonal structure (within 2 meV)", "PBEsol": "with the layers changing roles or by the tetragonal structure (within 2 meV)", "HSE06": "with the layers changing roles or by the tetragonal structure (within 2 meV)"}, "lowest_free_path_found": {"search": "PET-MAD relaxed 14 paths, towards 3 reversed states. The one that was kept, by its r²SCAN+rVV10 top, began as the route with the layers changing roles, taken as a moving front. It has 2 high summits in PET-MAD, of which r²SCAN+rVV10 refined 2.", "barrier_meV_per_formula_unit": {"r²SCAN+rVV10": 43.2, "r²SCAN": 41.4, "PBEsol": 43.6, "LDA": 41.6, "HSE06": 40.8}, "r²SCAN+rVV10": {"barrier_eV_per_cell": 1.38, "barrier_over_the_lowest_uniform_one": 0.98, "rows_of_oxygen_at_the_top": {"under a fifth of the way": 8, "on their way": 8, "over four fifths of the way": 0}}, "top": {"r²SCAN+rVV10": {"a_b_c_A": [5.237, 5.085, 5.089], "angles_deg": [89.5, 90.1, 90.1], "volume_per_cation_site_A3": 33.88, "by_element": {"Zr": {"coordination": 6.2, "bond_A": 2.136, "bader_charge_e": 2.62}, "O": {"coordination": 3.2, "bond_A": 2.135, "bader_charge_e": -1.35}}, "mean_anion_shifts_from_fluorite_A": {"tetragonal_along_a": 0.308, "polar_along_c": 0.136, "antipolar_along_c": 0.102}, "mean_stress_in_the_plane_GPa": -0.2}, "gap_eV": {"r²SCAN+rVV10": 1.32, "HSE06": 1.94}}}, "changes": {"from": "ZrO2 with uncompensated vacancies on 3.12% of the O sites, stress-free", "the barrier to uniform reversal by the tetragonal structure, in meV per formula unit": {"r²SCAN+rVV10": 1.1, "r²SCAN": 0.7, "PBEsol": 1.2, "LDA": 1.5, "HSE06": 0.3, "methods_agree_on_the_sign": "too close to tell"}, "the barrier to uniform reversal across the cation planes, in meV per formula unit": {"r²SCAN+rVV10": 7.9, "r²SCAN": 6.1, "PBEsol": 7.4, "LDA": 11.9, "HSE06": 5.6, "methods_agree_on_the_sign": "yes"}, "the barrier on the lowest free path found, in meV per formula unit": {"r²SCAN+rVV10": 0.0, "PBEsol": -0.2, "HSE06": -0.3, "methods_agree_on_the_sign": "too close to tell among these, but there is no value in r²SCAN and LDA", "note": "The other case's record lists a doubt on this."}, "the polarisation that reverses by the tetragonal structure, in μC/cm²": {"r²SCAN+rVV10": 0.2, "r²SCAN": 0.0, "PBEsol": 0.1, "LDA": 0.0, "methods_agree_on_the_sign": "too close to tell"}, "the polarisation that reverses across the cation planes, in μC/cm²": {"r²SCAN+rVV10": -0.1, "r²SCAN": 0.0, "PBEsol": 0.0, "LDA": 0.0, "methods_agree_on_the_sign": "too close to tell"}}, "r²SCAN+rVV10_structure_at_the_top_with_the_layers_changing_roles": {"cell_A": [[10.476, 0.038, 0.04], [-0.061, 10.164, 0.04], [-0.061, 0.038, 10.168]], "fractional_positions": {"Zr": "0.0061 0.0033 0.0130; 0.0086 0.0036 0.5095; 0.9918 0.2520 0.2657; 0.9930 0.2460 0.7607; 0.0073 0.5025 0.0107; 0.0072 0.5054 0.5123; 0.9932 0.7495 0.2626; 0.9938 0.7469 0.7617; 0.2456 0.0065 0.2583; 0.2427 0.0026 0.7608; 0.2528 0.2454 0.0157; 0.2590 0.2419 0.5043; 0.2437 0.5029 0.2607; 0.2431 0.5014 0.7603; 0.2582 0.7454 0.0096; 0.2567 0.7477 0.5099; 0.5062 0.0046 0.0105; 0.5064 0.9990 0.5140; 0.4943 0.2487 0.2621; 0.4895 0.2465 0.7603; 0.5066 0.5025 0.0108; 0.5058 0.5022 0.5125; 0.4926 0.7479 0.2599; 0.4929 0.7449 0.7625; 0.7427 0.0025 0.2624; 0.7444 0.0020 0.7619; 0.7593 0.2481 0.0109; 0.7540 0.2469 0.5134; 0.7426 0.5052 0.2614; 0.7447 0.5017 0.7620; 0.7588 0.7466 0.0099; 0.7557 0.7464 0.5130", "O": "0.1102 0.1316 0.3824; 0.1445 0.1350 0.6402; 0.1038 0.1387 0.8982; 0.0935 0.3782 0.1513; 0.1591 0.3881 0.4068; 0.0837 0.3940 0.6633; 0.1642 0.3919 0.9104; 0.1452 0.6322 0.1401; 0.1041 0.6341 0.3894; 0.1463 0.6353 0.6395; 0.1044 0.6337 0.8903; 0.0871 0.8974 0.1638; 0.1611 0.8888 0.4099; 0.0875 0.8905 0.6581; 0.1609 0.8881 0.9067; 0.3933 0.1131 0.1472; 0.3939 0.1178 0.6324; 0.3525 0.1157 0.8898; 0.3394 0.3614 0.1596; 0.4118 0.3538 0.4126; 0.3362 0.3602 0.6586; 0.4142 0.3589 0.9096; 0.3963 0.6154 0.1396; 0.3536 0.6145 0.3903; 0.3968 0.6167 0.6397; 0.3552 0.6160 0.8891; 0.3357 0.8570 0.1582; 0.4099 0.8646 0.4052; 0.3391 0.8625 0.6579; 0.4125 0.8604 0.9087; 0.6484 0.1354 0.1401; 0.5966 0.1289 0.3894; 0.6449 0.1294 0.6396; 0.6034 0.1344 0.8895; 0.5889 0.3931 0.1592; 0.6596 0.3860 0.4064; 0.5888 0.3852 0.6576; 0.6635 0.3902 0.9104; 0.6466 0.6373 0.1405; 0.6025 0.6313 0.3896; 0.6457 0.6288 0.6387; 0.6060 0.6334 0.8894; 0.5861 0.8924 0.1592; 0.6610 0.8861 0.4064; 0.5909 0.8833 0.6576; 0.6614 0.8901 0.9098; 0.9043 0.1217 0.1401; 0.8524 0.1193 0.3899; 0.8963 0.1146 0.6395; 0.8537 0.1161 0.8899; 0.8400 0.3657 0.1568; 0.9092 0.3642 0.4103; 0.8362 0.3576 0.6596; 0.9128 0.3610 0.9068; 0.8976 0.6193 0.1395; 0.8535 0.6193 0.3896; 0.8958 0.6158 0.6401; 0.8551 0.6152 0.8898; 0.8379 0.8643 0.1572; 0.9105 0.8635 0.4085; 0.8376 0.8587 0.6602; 0.9122 0.8590 0.9085"}}, "notes_on_the_results": {"doubts": ["In LDA, the top of the route with the layers changing roles didn't settle, so it has no value there."]}, "run_times": ["tighter r²SCAN+rVV10 relaxations of the phases in our DFT code, 6 runs (94 atoms): 50 to 222 s each on 8 vCPUs (AMD EPYC, Intel Xeon).", "one route's r²SCAN+rVV10 relaxations and elastic bands in our DFT code, with starts and steps from PET-MAD, 3 runs (94 atoms): 1,589 to 9,360 s each on 8 vCPUs (Intel Xeon).", "a search for paths with PET-MAD, and its r²SCAN+rVV10 saddles in our DFT code, 2 runs (94 atoms): 1,979 to 2,555 s each on 16 vCPUs (AMD EPYC, Intel Xeon).", "r²SCAN+rVV10 single points in our DFT code, with a search for lower electronic states and Bader charges (94 atoms): 2,870 s on 8 vCPUs (AMD EPYC 9755).", "the phases, bands and saddle relaxed again in r²SCAN, in our DFT code, with steps from PET-MAD (94 atoms): 7,916 s on 8 vCPUs (Intel Xeon).", "tighter r²SCAN relaxations of the phases in our DFT code (94 atoms): 224 s on 8 vCPUs (AMD EPYC 9755).", "r²SCAN single points in our DFT code, with a search for lower electronic states (94 atoms): 790 s on 8 vCPUs (AMD EPYC 9755).", "the phases, bands and saddle relaxed again in PBEsol, in our DFT code, with steps from PET-MAD (94 atoms): 5,539 s on 8 vCPUs (AMD EPYC).", "tighter PBEsol relaxations of the phases in our DFT code (94 atoms): 163 s on 8 vCPUs (AMD EPYC).", "PBEsol single points in our DFT code, with a search for lower electronic states (94 atoms): 147 s on 8 vCPUs (AMD EPYC).", "the phases, bands and saddle relaxed again in LDA, in our DFT code, with steps from PET-MAD (94 atoms): 7,105 s on 8 vCPUs (Intel Xeon).", "tighter LDA relaxations of the phases in our DFT code (94 atoms): 124 s on 8 vCPUs (AMD EPYC 9755).", "LDA single points in our DFT code, with a search for lower electronic states (94 atoms): 131 s on 8 vCPUs (AMD EPYC 9755).", "HSE06 single points in our DFT code, with a search for lower electronic states (94 atoms): 173 s on one H100.", "r²SCAN+rVV10 single points in our DFT code, with a search for lower electronic states and Berry phases (94 atoms): 1,750 s on 8 vCPUs (AMD EPYC).", "r²SCAN single points in our DFT code, with a search for lower electronic states and Berry phases (94 atoms): 2,053 s on 8 vCPUs (AMD EPYC 9755).", "PBEsol single points in our DFT code, with a search for lower electronic states and Berry phases (94 atoms): 541 s on 8 vCPUs (AMD EPYC 9755).", "LDA single points in our DFT code, with a search for lower electronic states and Berry phases (94 atoms): 517 s on 8 vCPUs (Intel Xeon 6975P-C)."]}